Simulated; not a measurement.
{"formula": "ZnGa3Al2", "space_group": "P-1", "property": "relaxed structure and formation energy", "method": {"name": "r²SCAN", "program": "dft", "known_error": "On alloys and other crystals with few anions or none in our tests, it missed measured formation enthalpies by 0.05 eV per atom and volumes by 1.5% on average. Its competing phases and elements may have used any of our builds. Put on one zero, their energies agreed within 0.13 meV per atom in nine of ten, but about one magnetic run in fifty ended in another state."}, "notes": ["DFT took every step of the relaxation. No distortion of lower symmetry was looked for, except any that an order of spins or orbitals brings, so the crystal may be unstable against one.", "The hull is built from a list of measured and predicted phases of these elements, in the same method. Most of those were relaxed by a learned potential and then loosely by DFT, which in a few left the potential's cell as it was.", "The states at the Fermi level are averaged over about 0.1 eV.", "A label such as Ga1 counts that element's sites, in the structure's order.", "The crystal's structure is within 0.1 Å of space group C2/m.", "The formation energy is relative to hcp Zn, α-Ga and fcc Al.", "Our list of phases has no other structure of this formula, so none was compared."], "caution": "Some of these results are doubtful; see the notes after them.", "values": {"formation_energy_eV_per_atom": 0.113, "energy_above_hull_meV_per_atom": 113, "cohesive_energy_eV_per_atom": 2.75, "band_gap_eV": 0.0, "states_at_fermi_level_per_eV_per_atom": 0.34, "unenhanced_sommerfeld_coefficient_mJ_per_K2_per_mol_of_atoms": 0.81, "density_g_per_cm3": 5.41, "volume_Å3_per_atom": 16.8, "magnetic_order": "none", "dimensions_of_bonding": 3, "is_polar": false, "nearest_neighbours_Å": {"Ga–Al": 2.71, "Zn–Ga": 2.71}, "neighbours": {"Zn": "6 Ga (2 at 2.71, 2 at 2.72 and 2 at 2.73 Å), 4 Al at 2.96 Å and 2 Zn at 3.07 Å [cuboctahedron]", "Ga1": "4 Zn (2 at 2.71 and 2 at 2.72 Å), 2 Al at 2.75 Å and 6 Ga (2 at 2.94, 2 at 2.95 and 2 at 3.07 Å) [cuboctahedron]", "Ga2": "5 Al (2 at 2.71, 2 at 2.72 and 1 at 2.73 Å), 1 Zn at 2.73 Å and 6 Ga at 2.94 to 3.34 Å [distorted anticuboctahedron]", "Al": "6 Ga at 2.71 to 2.75 Å, 2 Zn at 2.96 Å and 4 Al (2 at 3.07, 1 at 3.28 and 1 at 3.31 Å) [distorted anticuboctahedron]"}, "lowest_mixture_of_other_formulas": [{"formula": "Ga", "share_of_atoms": 0.5}, {"formula": "Al", "share_of_atoms": 0.333}, {"formula": "Zn", "share_of_atoms": 0.167}], "energy_above_that_mixture_meV_per_atom": 113, "lower_form_from_a_second_start": {"space_group": "P2/m", "cell": {"a": 5.018, "b": 2.829, "c": 6.931, "beta": 90.41}, "sites": [["Zn", "1a", 0, 0, 0], ["Ga", "1e", 0.5, 0.5, 0], ["Ga", "2m", 0.3234, 0, 0.3401], ["Al", "2n", 0.1674, 0.5, 0.675]]}}, "structure": {"cell": {"a": 3.07, "b": 4.485, "c": 7.478, "alpha": 92.49, "beta": 101.46, "gamma": 90.3}, "sites": [["Zn", "1a", 0, 0, 0], ["Ga", "1e", 0.5, 0.5, 0], ["Ga", "2i", 0.1574, 0.3311, 0.3225], ["Al", "2i", 0.342, 0.1679, 0.675]], "relaxed_in": "r²SCAN", "before_relaxation": {"source": "a calculated one from the Alexandria database", "space_group": "P-1", "cell": {"a": 3.182, "b": 4.423, "c": 7.562, "alpha": 94.9, "beta": 96.22, "gamma": 90.93}, "sites": [["Zn", "1a", 0, 0, 0], ["Ga", "1e", 0.5, 0.5, 0], ["Ga", "2i", 0.0737, 0.3406, 0.3277], ["Al", "2i", 0.428, 0.1583, 0.6725]]}}, "notes_on_the_results": {"notes": ["Started from a learned potential's guess instead, DFT relaxes the crystal into another form, with space group P2/m and 16.40 Å³ per atom, which is 10 meV per atom lower, and which the energy above the hull doesn't count.", "Neighbours in that form: Zn has 4 Al at 2.79 Å, 2 Zn at 2.83 Å and 6 Ga (2 at 2.85 and 4 at 2.88 Å) [cuboctahedron]. Ga1 has 2 Al at 2.79 Å, 6 Ga (2 at 2.83 and 4 at 2.89 Å) and 4 Zn at 2.88 Å [cuboctahedron]. Ga2 has 5 Ga (3 at 2.83 and 2 at 2.89 Å), 6 Al (2 at 2.83, 2 at 2.84 and 2 at 2.92 Å) and 1 Zn at 2.85 Å [cuboctahedron]. Al has 7 Ga at 2.79 to 2.92 Å, 2 Zn at 2.79 Å and 3 Al (2 at 2.83 and 1 at 2.94 Å) [cuboctahedron].", "The other values and the later notes are of the crystal, and not of that form.", "No moments survive from a start with parallel spins."]}, "run_times": {"relaxation_and_ground_state": ["The learned potential PET-MAD, first guess at the structure, which DFT may not use (6 atoms): 18 s on 4 vCPUs (AMD EPYC).", "r²SCAN single point, 4 runs (6 atoms): from 9 s to 11 s (both of those: 320 k-points, light settings) on 4 vCPUs (AMD EPYC), summing to 42 s.", "r²SCAN single point, 2 runs (6 atoms, 320 k-points, spin-polarised, light settings): 6 to 7 s each on 16 vCPUs (AMD EPYC).", "r²SCAN relaxation, 7 runs (6 atoms): from 9 s (144 k-points, 7 steps) to 65 s (936 k-points, 17 steps) on 16 vCPUs (AMD EPYC), summing to 3.3 min.", "r²SCAN single point with band energies (6 atoms, 480 k-points, bands at 1,120 k-points): 15 s on 16 vCPUs (AMD EPYC).", "Together these used 64 vCPU-minutes."]}}